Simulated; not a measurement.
{"formula": "C16H15N3OS", "space_group": "P-1", "property": "effective masses", "method": {"name": "r²SCAN+rVV10 without spin–orbit coupling or phonons, as the bare bands' conductivity masses, averaged over each edge's carriers at 300 K", "program": "The DFT code and BoltzTraP2 26.3.1"}, "notes": ["A carrier's mass is the harmonic mean over directions.", "The distance to the next band is the least at one k-point, among the states within 0.1 eV of the edge.", "A density-of-states mass gives the effective density of states at 300 K, and can lie under the conductivity mass where a band isn't parabolic.", "Values are capped at 50 mₑ. A heavier mass is only rough, and the interpolation's noise can make it far too light.", "Coordinates of k are in the reciprocal axes of the conventional cell.", "The remaining notes are on the crystal's structure and ground state.", "In a crystal of molecules, the gap in r²SCAN+rVV10 was typically 35 to 45% narrower than by G₀W₀ in our tests."], "structure": {"cell": {"a": 6.744, "b": 9.62, "c": 11.307, "alpha": 74.24, "beta": 80.72, "gamma": 83.42}, "sites": [["C", "2i", 0.0136, 0.0405, 0.2295], ["C", "2i", 0.0089, 0.8924, 0.6735], ["C", "2i", 0.1565, 0.1174, 0.3825], ["C", "2i", 0.2018, 0.9836, 0.1862], ["C", "2i", 0.2218, 0.4197, 0.0198], ["C", "2i", 0.228, 0.9138, 0.0805], ["C", "2i", 0.223, 0.7421, 0.5626], ["C", "2i", 0.2714, 0.3287, 0.9411], ["C", "2i", 0.2635, 0.5644, 0.9779], ["C", "2i", 0.2955, 0.4644, 0.383], ["C", "2i", 0.3445, 0.0595, 0.3395], ["C", "2i", 0.3677, 0.9942, 0.2424], ["C", "2i", 0.3647, 0.3814, 0.8205], ["C", "2i", 0.3577, 0.6186, 0.8581], ["C", "2i", 0.4071, 0.5261, 0.7807], ["C", "2i", 0.4328, 0.6759, 0.5591], ["H", "2i", 0.1189, 0.966, 0.8114], ["H", "2i", 0.0853, 0.8822, 0.0662], ["H", "2i", 0.14, 0.1643, 0.4607], ["H", "2i", 0.1173, 0.6573, 0.6036], ["H", "2i", 0.1394, 0.3973, 0.565], ["H", "2i", 0.1502, 0.3783, 0.1141], ["H", "2i", 0.1971, 0.796, 0.4673], ["H", "2i", 0.2377, 0.2162, 0.9742], ["H", "2i", 0.2259, 0.6336, 0.0406], ["H", "2i", 0.291, 0.9874, -0.0062], ["H", "2i", 0.3323, 0.8175, 0.0976], ["H", "2i", 0.4063, 0.3127, 0.7573], ["H", "2i", 0.3967, 0.7299, 0.8252], ["H", "2i", 0.4739, 0.0635, 0.3839], ["H", "2i", 0.5148, 0.9474, 0.212], ["O", "2i", 0.2005, 0.8421, 0.6377], ["N", "2i", 0.2692, 0.3905, 0.5032], ["N", "2i", 0.4338, 0.3036, 0.5401], ["N", "2i", 0.4904, 0.4212, 0.342], ["S", "2i", 0.1303, 0.5795, 0.3019]], "relaxed_in": "r²SCAN+rVV10", "starting_structure": "a measured one from the Crystallography Open Database"}, "values": {"electron_mass_mₑ": 3.1, "electron_masses_by_direction_mₑ": {"at 3° from [10−1]": 1.6, "at 24° from a": 3.3, "at 7° from the normal to the ac plane": 17}, "electron_density_of_states_mass_mₑ": 3.1, "effective_density_of_conduction_states_at_300_K_per_cm3": 1.3e+20, "conduction_bottom_at": "zone-boundary point k = (0.5, 0.5, 0.5)", "distance_to_the_next_conduction_band_eV": 0.02, "hole_mass_mₑ": 34, "hole_masses_by_direction_mₑ": {"at 25° from [10−1]": 19, "at 10° from b": 38, "at 19° from [1−11]": "over 50"}, "hole_density_of_states_mass_mₑ": 15, "effective_density_of_valence_states_at_300_K_per_cm3": 1.4e+21, "valence_top_at": "near k = (0.17, 0.4, 0.12)", "distance_to_the_next_valence_band_eV": 0.0}, "ground_state": {"method": "r²SCAN+rVV10", "program": "dft", "energy_above_hull_meV_per_atom": 218, "magnetic_order": "none"}, "notes_on_the_results": {"notes": ["Holes, whose edge lies at a point near k = (0.17, 0.4, 0.12): 18.8 mₑ at 25° from [10−1], 38.2 at 10° from b and 130 at 19° from [1−11], with a harmonic mean of 34.3. Their density-of-states mass, with all bands and valleys, is 14.7 mₑ. At the edge's own wavevector, the next band lies 0.08 eV lower. Among the states within 0.1 eV of the edge, that vertical distance falls to zero.", "The remaining notes are on the crystal's structure and ground state.", "Its volume ends 7% smaller than in the measured structure from which it began. The calculation leaves out thermal and zero-point expansion."], "on_the_method": {"known_error": "We have no test on crystals of molecules or on bands as narrow as its electrons' and holes', whose masses depend strongly on the functional, and whose real carriers often hop as small polarons."}}, "run_times": {"this_property": ["r²SCAN+rVV10 single point with band energies, 6 runs (72 atoms, 18 k-points): from 8 s (bands at 1 k-point) to 79 s (bands at 241 k-points) on 16 vCPUs, summing to 3.9 min.", "BoltzTraP2, band interpolation and Boltzmann transport (72 atoms, 10 bands, 432 irreducible k-points): 4 s on 4 vCPUs (AMD EPYC).", "Together these used 63 vCPU-minutes."]}}